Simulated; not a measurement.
{"formula": "ScTiIrZn", "space_group": "F-43m", "property": "orbital make-up of the electronic states", "method": {"name": "r²SCAN, with Löwdin's projections of the states", "program": "our DFT code", "known_error": "In our tests on 61 crystals, our DFT code and VASP agreed within 0.05 eV on a centre and 1 point on a share nine times in ten, but another choice of orbitals often changes a share by 10 to 60% of itself, and typically moves a centre by 0.1 eV, or by 0.3 for an early metal's d and 0.7 for a metal's p."}, "notes": ["Our DFT code projects the states on free atoms' orbitals, made orthogonal by Löwdin's method, and our own script averages over energy, so counts and shares are approximate.", "A shell's centre is the mean energy of the middle 80% of its filled states, over all its element's atoms, and its marks are the means around their 10% and 90% points. Its count includes its share of the bonds, so a formally empty shell has one too.", "In our tests against measurement (in arXiv:1505.05245 and arXiv:2007.11150), r²SCAN put the d states of Zn and Cd 1.6 to 3.2 eV too high.", "Energies are from the Fermi level, and states are counted down to −12 eV, or −17 for Sc 3d, Ti 3d and Zn 3d. A shell may have gaps between its marks, so its centre is a mean and needn't be a level. Weight in a distant band can pull a mark far out, and the centre too.", "Densities of states are of both spins, and are converged to about 5%, except beside narrow peaks and in dips. Those at the Fermi level are averaged over about 0.1 eV, so beside a steep edge they take in its tail.", "The rest of the states lies in shells that aren't named, such as most elements' outer s, or in no orbital, as between the atoms. Most metals' empty p shells aren't projected on, so their neighbours' counts and shares take in part of that weight.", "The d shell of Sc is wide enough to take in part of the neighbours' states, so its weight in the filled states and at the Fermi level can be too high.", "These states are calculated without spin–orbit coupling, which would split Ir 5d."], "values": {"filled_shells": {"Sc 3d": {"electrons_per_atom": 2.0, "centre_eV": -2.59, "lower_mark_eV": -5.2, "upper_mark_eV": -0.4}, "Ti 3d": {"electrons_per_atom": 3.0, "centre_eV": -1.99, "lower_mark_eV": -4.5, "upper_mark_eV": -0.2}, "Ir 5d": {"electrons_per_atom": 8.0, "centre_eV": -3.29, "lower_mark_eV": -4.3, "upper_mark_eV": -2.2}, "Zn 3d": {"electrons_per_atom": 9.9, "centre_eV": -7.57, "lower_mark_eV": -7.6, "upper_mark_eV": -7.5}}, "states_at_the_fermi_level_per_eV_per_atom": 0.49, "mean_states_per_eV_per_atom_in_ranges_from_the_fermi_level": {"−1.5 to 0 eV": 0.61, "−0.3 to 0 eV": 0.68, "0 to 0.3 eV": 0.31, "0 to 1.5 eV": 1.16}, "shares_at_the_fermi_level_percent": {"Ti 3d": 57, "Sc 3d": 18, "Ir 5d": 7, "Zn 3d": 1, "the rest": 16}, "states_at_the_fermi_level_per_eV_per_atom_of_its_element": {"Sc 3d": 0.36, "Ti 3d": 1.12, "Ir 5d": 0.14, "Zn 3d": 0.013}}, "structure": {"cell": {"a": 6.372}, "sites": [["Sc", "4a", 0, 0, 0], ["Ti", "4b", 0.5, 0.5, 0.5], ["Ir", "4c", 0.25, 0.25, 0.25], ["Zn", "4d", 0.75, 0.75, 0.75]], "relaxed_in": "r²SCAN", "starting_structure": "a calculated one from the Alexandria database"}, "ground_state": {"method": "r²SCAN", "program": "our DFT code", "energy_above_hull_meV_per_atom": 72, "magnetic_order": "none"}, "notes_on_the_results": {"notes": ["Within 1.5 eV of the Fermi level the density of states, per eV and atom and averaged over about 0.1 eV, is highest (2.08) at +1.00 eV. It stays above half of that from +0.48 to +1.38 eV. Within 1.5 eV of the Fermi level it is lowest (0.28) at +0.15 eV."]}, "run_times": {"this_property": ["Our DFT code, r²SCAN single point with density of states (4 atoms, 10×10×10 k-mesh, 18×18×18 k-mesh for the density of states): 19 s on 4 vCPUs (AMD EPYC)."]}}